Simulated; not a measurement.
{"series": "a proton's hop in amorphous HfO₂, towards the channel's middle, in a stack of amorphous HfO₂ on amorphous In₂O₃, by its depth at interface 2, amorphous In₂O₃ over amorphous HfO₂", "what_changes": "its depth, and with it the local bonds and strain, which differ from site to site", "about": "These values are gathered from the members' own records, and the series may have further members that aren't given here. A pair of members is compared in the methods that have both. The methods disagree on it if two put it in opposite orders, each by more than any stated margin, and it's otherwise too close to tell if one is within that margin. Signs are counted likewise. A percentage is null where the mean size is within the margin. Agreement between methods doesn't show that they're right.", "quantities": [{"quantity": "the barrier from the start, in eV", "methods_and_checks": ["Plane-wave PAW DFT, with waves that fade out about a cutoff of 510 eV and end at 561, the one k-point (¼, ¼, ¼) and 0.01 eV of Gaussian smearing. A learned potential proposed each route, and r²SCAN and HSE06 each relaxed its ends and its elastic band, unless a member's note says otherwise. The other hybrids are single points on HSE06's path, and the other functionals on r²SCAN's. Each member has its own lowest route, so the partner atoms can differ, as well as what the series changes. A route has a start and an end. Each is this route's own local minimum, with the reactants or the products side by side, and their lowest form can lie well under it. Against 10 measured activation energies of H₂'s reaction with dangling bonds and of the H's loss, with zero-point terms, HSE06 was 0.35 eV off on average (16% of their size). That missed our marks, but beat predicting no change between like cases. The others' mean misses were: HISS 0.36 eV (17%), r²SCAN 0.39 eV (18%). At the Si and Ge of a channel, its barriers counted from H₂ in the gas were on average 0.33 eV too low (21%), and its energies to free an H atom 0.48 eV too high (18%). Some of the measured barriers count from H₂ dissolved in the oxide, which could move that first error by 0.1 eV (6%) either way. Those are all in Si, SiGe, SiC or SiO₂, and no other material's, passivant's or step's energy was checked."], "members": [{"member": "at a depth of -0.3 Å (O182, which was bonded to two Hf and two In)", "note": "The two paths differ in whether In33–O242 changes, so some of the functionals' spread may come from that.", "HSE06": 0.41, "HISS": 0.51, "r²SCAN": 0.36}, {"member": "at a depth of 0.7 Å (O192, which was bonded to two Hf and two In)", "note": "The two paths differ in whether In2–O79 and In2–O216 change, so some of the functionals' spread may come from that.", "HSE06": 0.82, "HISS": 0.84, "r²SCAN": 0.82}, {"member": "at a depth of 1.7 Å (O81, which was bonded to three Hf and one In)", "note": "In r²SCAN another route's end, with the products placed otherwise, lies 0.22 eV under this one's, so the barrier from there is that much higher.", "HSE06": 0.12, "HISS": 0.15, "r²SCAN": 0.12}, {"member": "at a depth of 3.0 Å (O103, which was bonded to three Hf)", "HSE06": 0.49, "HISS": 0.59, "r²SCAN": 0.44}, {"member": "at a depth of 5.5 Å (O187, which was bonded to four Hf)", "note": "In r²SCAN another route's start, with the reactants placed otherwise, lies 0.50 eV under this one's, so the barrier from there is that much higher.", "HSE06": 0.31, "HISS": 0.33, "r²SCAN": 0.31}], "agreement": {"margin": 0.05, "all methods": {"on_each_member's_sign": {"agree": 5, "disagree": 0}, "on_each_pair's_order": {"agree": 9, "disagree": 0, "too_close_to_tell": 1}}, "HISS against HSE06": {"on_each_member's_sign": {"agree": 5, "disagree": 0}, "on_each_pair's_order": {"agree": 10, "disagree": 0}, "mean_difference": 0.054, "mean_absolute_difference_as_percent_of_the_mean_size": 12.6, "mean_absolute_difference_in_changes_between_members_as_percent_of_their_mean_size": 15.2}, "r²SCAN against HSE06": {"on_each_member's_sign": {"agree": 5, "disagree": 0}, "on_each_pair's_order": {"agree": 9, "disagree": 0, "too_close_to_tell": 1}, "mean_difference": -0.02, "mean_absolute_difference_as_percent_of_the_mean_size": 4.7, "mean_absolute_difference_in_changes_between_members_as_percent_of_their_mean_size": 9.5}}}, {"quantity": "the reverse barrier, in eV", "methods_and_checks": ["Plane-wave PAW DFT, with waves that fade out about a cutoff of 510 eV and end at 561, the one k-point (¼, ¼, ¼) and 0.01 eV of Gaussian smearing. A learned potential proposed each route, and r²SCAN and HSE06 each relaxed its ends and its elastic band, unless a member's note says otherwise. The other hybrids are single points on HSE06's path, and the other functionals on r²SCAN's. Each member has its own lowest route, so the partner atoms can differ, as well as what the series changes. A route has a start and an end. Each is this route's own local minimum, with the reactants or the products side by side, and their lowest form can lie well under it. Against 10 measured activation energies of H₂'s reaction with dangling bonds and of the H's loss, with zero-point terms, HSE06 was 0.35 eV off on average (16% of their size). That missed our marks, but beat predicting no change between like cases. The others' mean misses were: HISS 0.36 eV (17%), r²SCAN 0.39 eV (18%). At the Si and Ge of a channel, its barriers counted from H₂ in the gas were on average 0.33 eV too low (21%), and its energies to free an H atom 0.48 eV too high (18%). Some of the measured barriers count from H₂ dissolved in the oxide, which could move that first error by 0.1 eV (6%) either way. Those are all in Si, SiGe, SiC or SiO₂, and no other material's, passivant's or step's energy was checked."], "members": [{"member": "at a depth of -0.3 Å (O182, which was bonded to two Hf and two In)", "note": "The two paths differ in whether In33–O242 changes, so some of the functionals' spread may come from that.", "HSE06": 0.6, "HISS": 0.7, "r²SCAN": 0.6}, {"member": "at a depth of 0.7 Å (O192, which was bonded to two Hf and two In)", "note": "The two paths differ in whether In2–O79 and In2–O216 change, so some of the functionals' spread may come from that.", "HSE06": 1.08, "HISS": 1.16, "r²SCAN": 1.05}, {"member": "at a depth of 1.7 Å (O81, which was bonded to three Hf and one In)", "note": "In r²SCAN another route's end, with the products placed otherwise, lies 0.22 eV under this one's, so the barrier from there is that much higher.", "HSE06": 0.07, "HISS": 0.1, "r²SCAN": 0.04}, {"member": "at a depth of 3.0 Å (O103, which was bonded to three Hf)", "HSE06": 0.35, "HISS": 0.41, "r²SCAN": 0.32}, {"member": "at a depth of 5.5 Å (O187, which was bonded to four Hf)", "note": "In r²SCAN another route's start, with the reactants placed otherwise, lies 0.50 eV under this one's, so the barrier from there is that much higher.", "HSE06": 0.12, "HISS": 0.15, "r²SCAN": 0.11}], "agreement": {"margin": 0.05, "all methods": {"on_each_member's_sign": {"agree": 4, "disagree": 0, "too_close_to_tell": 1}, "on_each_pair's_order": {"agree": 9, "disagree": 0, "too_close_to_tell": 1}}, "HISS against HSE06": {"on_each_member's_sign": {"agree": 5, "disagree": 0}, "on_each_pair's_order": {"agree": 9, "disagree": 0, "too_close_to_tell": 1}, "mean_difference": 0.06, "mean_absolute_difference_as_percent_of_the_mean_size": 13.5, "mean_absolute_difference_in_changes_between_members_as_percent_of_their_mean_size": 7.6}, "r²SCAN against HSE06": {"on_each_member's_sign": {"agree": 4, "disagree": 0, "too_close_to_tell": 1}, "on_each_pair's_order": {"agree": 9, "disagree": 0, "too_close_to_tell": 1}, "mean_difference": -0.02, "mean_absolute_difference_as_percent_of_the_mean_size": 4.5, "mean_absolute_difference_in_changes_between_members_as_percent_of_their_mean_size": 3.2}}}, {"quantity": "the reaction energy, in eV", "methods_and_checks": ["Plane-wave PAW DFT, with waves that fade out about a cutoff of 510 eV and end at 561, the one k-point (¼, ¼, ¼) and 0.01 eV of Gaussian smearing. A learned potential proposed each route, and r²SCAN and HSE06 each relaxed its ends and its elastic band, unless a member's note says otherwise. The other hybrids are single points on HSE06's path, and the other functionals on r²SCAN's. Each member has its own lowest route, so the partner atoms can differ, as well as what the series changes. A route has a start and an end. Each is this route's own local minimum, with the reactants or the products side by side, and their lowest form can lie well under it. Against 10 measured activation energies of H₂'s reaction with dangling bonds and of the H's loss, with zero-point terms, HSE06 was 0.35 eV off on average (16% of their size). That missed our marks, but beat predicting no change between like cases. The others' mean misses were: HISS 0.36 eV (17%), r²SCAN 0.39 eV (18%). At the Si and Ge of a channel, its barriers counted from H₂ in the gas were on average 0.33 eV too low (21%), and its energies to free an H atom 0.48 eV too high (18%). Some of the measured barriers count from H₂ dissolved in the oxide, which could move that first error by 0.1 eV (6%) either way. Those are all in Si, SiGe, SiC or SiO₂, and no other material's, passivant's or step's energy was checked."], "members": [{"member": "at a depth of -0.3 Å (O182, which was bonded to two Hf and two In)", "note": "The two paths differ in whether In33–O242 changes, so some of the functionals' spread may come from that.", "HSE06": -0.2, "HISS": -0.19, "r²SCAN": -0.23}, {"member": "at a depth of 0.7 Å (O192, which was bonded to two Hf and two In)", "note": "The two paths differ in whether In2–O79 and In2–O216 change, so some of the functionals' spread may come from that.", "HSE06": -0.26, "HISS": -0.33, "r²SCAN": -0.23}, {"member": "at a depth of 1.7 Å (O81, which was bonded to three Hf and one In)", "note": "In r²SCAN another route's end, with the products placed otherwise, lies 0.22 eV under this one's, so the barrier from there is that much higher.", "HSE06": 0.05, "HISS": 0.06, "r²SCAN": 0.08}, {"member": "at a depth of 3.0 Å (O103, which was bonded to three Hf)", "HSE06": 0.14, "HISS": 0.18, "r²SCAN": 0.13}, {"member": "at a depth of 5.5 Å (O187, which was bonded to four Hf)", "note": "In r²SCAN another route's start, with the reactants placed otherwise, lies 0.50 eV under this one's, so the barrier from there is that much higher.", "HSE06": 0.18, "HISS": 0.18, "r²SCAN": 0.2}], "agreement": {"margin": 0.05, "all methods": {"on_each_member's_sign": {"agree": 4, "disagree": 0, "too_close_to_tell": 1}, "on_each_pair's_order": {"agree": 7, "disagree": 0, "too_close_to_tell": 3}}, "HISS against HSE06": {"on_each_member's_sign": {"agree": 4, "disagree": 0, "too_close_to_tell": 1}, "on_each_pair's_order": {"agree": 9, "disagree": 0, "too_close_to_tell": 1}, "mean_difference": -0.002, "mean_absolute_difference_as_percent_of_the_mean_size": 15.7, "mean_absolute_difference_in_changes_between_members_as_percent_of_their_mean_size": 18.9}, "r²SCAN against HSE06": {"on_each_member's_sign": {"agree": 4, "disagree": 0, "too_close_to_tell": 1}, "on_each_pair's_order": {"agree": 7, "disagree": 0, "too_close_to_tell": 3}, "mean_difference": 0.008, "mean_absolute_difference_as_percent_of_the_mean_size": 14.5, "mean_absolute_difference_in_changes_between_members_as_percent_of_their_mean_size": 13.1}}}]}